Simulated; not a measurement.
{"property": "formation energy and charge levels of a defect in a 2D semiconductor or insulator", "host": "monolayer SnS₂ (1T)", "formula": "SnS2", "defect": "Bi on a site of Sn", "symbol": "Bi_Sn", "series": ["Atoms on a site of Sn, in monolayer SnS₂, with what is put in changing", "Monolayers with Bi on the site of a cation, with the host changing"], "method": "Plane-wave PAW DFT in our DFT code, on a free-standing monolayer that repeats only in its plane, with no symmetry and no vibrations. r²SCAN+rVV10 made 48 rough relaxations in a cell of 36 sites at one k-point, from different sites, remade bonds, random moves and net spins, and from the lowest neutral shapes among 120 relaxations in the learned potential PET-MAD and in another. r²SCAN+rVV10 relaxed the lowest few at each charge in the main cell of 108 sites at Γ, and HSE06, which has no dispersion here, relaxed the lowest few of those, and each charge's shape at the next. r²SCAN+rVV10 also tried HSE06's lowest. rev-vdW-DF2 relaxed only r²SCAN+rVV10's lowest, or failing that HSE06's. Each of these three functionals has its own lattice, which is held. Forces were brought under 0.025 eV/Å. The charges from −2 to +2 were tried. The screened hybrid is a single point on HSE06's structure. It is r²SCAN with a share of exact exchange that follows the sheet's calculated screening, from 13% at short range to 100% at long range. Spin–orbit coupling is only in the values that name it, which are single points with any moment along the normal. Each listed charge's lowest state in the main cell was tested by our DFT code's search for lower electronic states. A charged cell is corrected to a lone defect by our own form of the dielectric-slab correction (after Komsa and others, Phys. Rev. X 4, 031044), with r²SCAN+rVV10's static polarisabilities and the far atoms' potentials. The large cell has 192 sites.", "lab_check_and_known_error": "This kind missed its lab check for levels, sites and ionisation energies, and passed it for the type of doping. The levels were measured by tunnelling in Mo and W dichalcogenides on substrates, while these sheets are free, and are themselves uncertain by 0.1 to 0.35 eV. With spin–orbit shifts added, HSE06's one-electron levels missed 21 measured depths by 0.30 eV on average (14% of the gap, against a mark of 10%), mostly by being shallower, and ordered 87% of clearly different pairs rightly. Its charge transition levels missed 12 by 0.29 eV (15%), the screened hybrid's by 0.27 (14%), and both ordered only 55% rightly. HSE06 had the measured type of doping in 24 of 26 cases, and the site, shape or spin in 10 of 14, some of them measured on thicker crystals, and two hosts' ionisation energies missed by 3% on average. Before doubtful measurements were set aside those were 25 of 29, 10 of 15 and, for three hosts, 6%. No formation energy was checked against a measurement. In r²SCAN+rVV10, and mostly in Mo and W dichalcogenides, a cell about twice as large moved formation energies and levels by 0.02 eV on average (under 1% of the mean energy or gap), though a shallow carrier's can move by 0.2. In that functional VASP repeated 49 formation energies to 0.02 eV on average (0.7% of their mean size), and 99 levels to under 0.01 eV (0.3% of the gap). In 59 cases from across this kind, a search with three times the starts found an HSE06 state that was over 0.1 eV lower (4% of a typical gap) at 10 of 195 charges, by up to 0.85 eV, though at none in a Mo or W dichalcogenide.", "definitions": "A defect counts as named while its guests stay near their sites and no other atom leaves its own by most of a bond. Other defects of the same atoms, such as swaps, weren't searched in full. Charge transition levels are thermodynamic, between the lowest shapes and spins found at each charge, and include the weakly screened energy of charging a sheet in vacuum. Of the band gaps, only the screened hybrid's and G₀W₀'s have that energy too, so a level just beyond another method's edge (a negative depth) can be inside a free sheet's gap. The screened hybrid's depths can be a few tenths of an eV too large, as its gap is mostly wider than G₀W₀'s and lacks spin–orbit coupling. A substrate or a dielectric would narrow the gap, and make donors and acceptors shallower. A carrier spreads over the cell if its mean weight on the outer half of the atoms is over 60% of that on all. A charge that is only such a carrier isn't counted, and a method that doesn't hold a charge has no value for its levels. A defect that is positive at mid-gap acts as a donor, and one that is negative as an acceptor, while a neutral one may still be a deep trap. There two charges are given where a level lies within 0.1 eV, and a neutral defect's spread carrier counts as given up. The screening length is 2π times the in-plane polarisability. One-electron levels are Kohn–Sham eigenvalues above that method's valence band, aligned by the far atoms with no charge correction. They're among the ten bands on either side of the last filled one, less those that spread over the cell. Without spin or spin–orbit coupling each holds two electrons. HSE06's solid reservoirs have r²SCAN+rVV10's cells, which are scaled to its own minimum unless they hold layers, chains or molecules. In a limit that is rich in one of the host's elements, the monolayer sets the other's, and no further compound is considered. A method in which the monolayer is unstable against its elements has no such limits. Heights count from the bent sheet, and nearest atoms are in Å from the defect's middle, with z along the normal. Moments are Hirshfeld's. A small v is a vacancy.", "notes": ["At the charge -2, r²SCAN+rVV10 didn't hold a further electron at the defect.", "In the screened hybrid the charge +2 isn't listed as stable, since it's the lowest only at Fermi levels where the perfect sheet itself traps carriers, or within 0.05 eV of those."], "host_values": {"lattice_constants_Å": {"HSE06": [3.66], "r²SCAN+rVV10": [3.655], "rev-vdW-DF2": [3.683]}, "bonds_in_HSE06_Å": {"Sn–S": [2.56]}, "band_gap_eV": {"HSE06": 2.52, "screened hybrid": 3.58, "r²SCAN+rVV10": 1.95, "rev-vdW-DF2": 1.48, "r²SCAN+rVV10 with spin–orbit coupling": 1.96, "G₀W₀ from r²SCAN, on HSE06's structure": 3.38}, "valence_band_from_the_vacuum_eV": {"HSE06": -7.44, "screened hybrid": -8.03, "r²SCAN+rVV10": -7.11, "rev-vdW-DF2": -6.95, "r²SCAN+rVV10 with spin–orbit coupling": -7.11}, "static_screening_length_in_r²SCAN+rVV10_Å": 46.2, "carriers_trapped_by_the_perfect_sheet": {"about": "In the same cells and methods, the sheet with no defect was searched for a pair of holes or of electrons that traps itself, from joined atoms and broken bonds, and in HSE06 for a single carrier, from a few distortions. A positive depth means that they are lower trapped than in the band, and a negative one that the state is metastable. No barrier to trapping was calculated, and none of this was checked against a measurement.", "states": [{"carriers": "two holes", "structure_in_HSE06": "Of the host's atoms, these have drawn together: S–S from 3.66 to 2.11 Å. Of the host's atoms, these have drawn apart: S–Sn from 2.56 to 3.73 Å and S–Sn from 2.56 to 3.74 Å. The sheet bends by 0.2 Å across the cell.", "transition": "(+2/0)", "above_the_valence_band_eV": {"HSE06": 0.08, "screened hybrid": 0.51, "r²SCAN+rVV10": -0.37}}]}, "formation_energy_eV_per_formula_unit": {"HSE06": -1.36, "r²SCAN+rVV10": -1.38, "rev-vdW-DF2": -1.11}}, "formation_energy_when_neutral_eV": {"from solid Bi (R-3m) and α-Sn": {"HSE06": 1.64, "r²SCAN+rVV10": 1.57, "rev-vdW-DF2": 1.31, "r²SCAN+rVV10 in the large cell": 1.57}, "on the two limits": "They are lower bounds, since a guest's own compounds with the host's elements may form first, which can raise them by several eV.", "Sn-rich, with Bi from solid Bi (R-3m)": {"HSE06": 1.64, "r²SCAN+rVV10": 1.57, "rev-vdW-DF2": 1.31}, "S-rich, with Bi from solid Bi (R-3m)": {"HSE06": 0.28, "r²SCAN+rVV10": 0.19, "rev-vdW-DF2": 0.2}}, "charge_with_the_Fermi_level_at_mid_gap": {"HSE06": "0 or -1", "screened hybrid": "0", "r²SCAN+rVV10": "0", "rev-vdW-DF2": "0 or -1"}, "charges_stable_within_the_gap": {"HSE06": [1, 0, -1], "screened hybrid": [1, 0, -1]}, "charge_transition_levels": [{"transition": "(+2/+1)", "from_the_vacuum_eV": {"HSE06": -7.74, "screened hybrid": -7.97, "r²SCAN+rVV10": -7.99, "rev-vdW-DF2": -7.67, "r²SCAN+rVV10 with spin–orbit coupling": -7.98, "r²SCAN+rVV10 in the large cell": -8.01}, "above_the_valence_band_eV": {"HSE06": -0.29, "screened hybrid": 0.05, "r²SCAN+rVV10": -0.87, "rev-vdW-DF2": -0.72, "r²SCAN+rVV10 with spin–orbit coupling": -0.87, "r²SCAN+rVV10 in the large cell": -0.9}, "below_the_conduction_band_eV": {"HSE06": 2.82, "screened hybrid": 3.53, "r²SCAN+rVV10": 2.83, "rev-vdW-DF2": 2.21, "r²SCAN+rVV10 with spin–orbit coupling": 2.83, "r²SCAN+rVV10 in the large cell": 2.85}, "notes_on_the_results": {"caution": ["In HSE06 and the screened hybrid the perfect sheet's own level for trapped holes is deeper than this one or within 0.2 eV of it, so in this step the defect holds them little better, if at all."]}}, {"transition": "(+1/0)", "from_the_vacuum_eV": {"HSE06": -6.85, "screened hybrid": -6.93, "r²SCAN+rVV10": -6.85, "rev-vdW-DF2": -6.89, "r²SCAN+rVV10 with spin–orbit coupling": -6.83, "r²SCAN+rVV10 in the large cell": -6.85}, "above_the_valence_band_eV": {"HSE06": 0.59, "screened hybrid": 1.09, "r²SCAN+rVV10": 0.26, "rev-vdW-DF2": 0.05, "r²SCAN+rVV10 with spin–orbit coupling": 0.28, "r²SCAN+rVV10 in the large cell": 0.27}, "below_the_conduction_band_eV": {"HSE06": 1.93, "screened hybrid": 2.49, "r²SCAN+rVV10": 1.69, "rev-vdW-DF2": 1.43, "r²SCAN+rVV10 with spin–orbit coupling": 1.68, "r²SCAN+rVV10 in the large cell": 1.69}}, {"transition": "(0/-1)", "from_the_vacuum_eV": {"HSE06": -6.1, "screened hybrid": -6.13, "r²SCAN+rVV10": -6.03, "rev-vdW-DF2": -6.12, "r²SCAN+rVV10 with spin–orbit coupling": -6.02, "r²SCAN+rVV10 in the large cell": -6.02}, "above_the_valence_band_eV": {"HSE06": 1.34, "screened hybrid": 1.89, "r²SCAN+rVV10": 1.08, "rev-vdW-DF2": 0.82, "r²SCAN+rVV10 with spin–orbit coupling": 1.1, "r²SCAN+rVV10 in the large cell": 1.09}, "below_the_conduction_band_eV": {"HSE06": 1.18, "screened hybrid": 1.69, "r²SCAN+rVV10": 0.87, "rev-vdW-DF2": 0.66, "r²SCAN+rVV10 with spin–orbit coupling": 0.86, "r²SCAN+rVV10 in the large cell": 0.86}}], "agreement_of_the_methods": "HSE06, r²SCAN+rVV10 and rev-vdW-DF2 agree on the sign of the formation energy from the elements, and span 0.33 eV, or 20% of the largest. HSE06, screened hybrid, r²SCAN+rVV10 and rev-vdW-DF2 agree on its charge at mid-gap, though a level lies close to there. From the vacuum, the 4 functionals' (+2/+1) levels span 0.32 eV, or 13% of HSE06's gap. From the vacuum, the 4 functionals' (+1/0) levels span 0.08 eV, or 3% of HSE06's gap. From the vacuum, the 4 functionals' (0/-1) levels span 0.10 eV, or 4% of HSE06's gap.", "states": [{"charge": 2, "method": "HSE06", "net_spin_μB": 1, "structure": "One Bi lies 0.33 Å along the normal from a site of Sn, with 6 S at 2.64 (×3), 2.70 and 2.84 (×2) Å. Of the host's atoms, these have drawn together: S–S from 3.66 to 2.08 Å. Of the host's atoms, these have drawn apart: S–Sn from 2.56 to 3.85 Å and S–Sn from 2.56 to 3.87 Å. The sheet bends by 0.3 Å across the cell.", "largest_moments_μB": ["S 0.33", "S 0.21", "S 0.10", "S 0.10", "Bi 0.08"], "Bader_charges_e": ["Bi +1.40"], "one_electron_levels_in_the_gap_eV": {"HSE06": ["0.11: up, filled, 84% on S, 11% on Bi, 5% on Sn", "1.00: down, empty, 82% on S, 12% on Bi, 5% on Sn"], "r²SCAN+rVV10 with spin–orbit coupling": ["0.08: filled", "0.50: empty"]}, "charge_correction_eV": 2.4, "nearest_atoms": ["Bi 0.00 0.00 -0.47", "S -1.82 -1.05 1.13", "S 1.71 -0.22 1.79", "S 0.66 1.58 1.79", "S -1.94 1.18 -1.81", "S 0.04 -2.26 -1.83", "S 2.17 1.26 -1.46", "Sn -1.85 -3.20 -0.30", "Sn -3.70 0.00 -0.29", "Sn 2.04 3.20 0.25", "Sn 3.79 0.17 0.24", "Sn 1.85 -3.40 -0.40", "Sn -2.02 3.31 -0.36"]}, {"charge": 1, "method": "HSE06", "net_spin_μB": 0, "structure": "One Bi lies on a site of Sn, with 6 S at 2.60 Å.", "Bader_charges_e": ["Bi +1.56"], "one_electron_levels_in_the_gap_eV": {"HSE06": ["1.25: empty, 78% on S, 15% on Bi, 7% on Sn"], "r²SCAN+rVV10 with spin–orbit coupling": ["0.70 (×2): empty"]}, "charge_correction_eV": 0.61, "nearest_atoms": ["Bi 0.00 0.00 0.00", "S 1.86 -1.07 1.47", "S 0.00 2.15 1.47", "S -1.86 -1.07 1.48", "S -1.86 1.07 -1.47", "S 0.00 -2.14 -1.48", "S 1.85 1.07 -1.48", "Sn -1.86 3.22 0.00", "Sn 1.86 -3.22 -0.01", "Sn 3.71 0.00 -0.02", "Sn 1.86 3.22 -0.01", "Sn -1.86 -3.22 0.00", "Sn -3.71 0.00 0.01"], "next_states_found": [{"higher_by_eV": {"HSE06": 0.04}, "net_spin_μB": 0, "structure": "One Bi lies 0.25 Å along the normal from a site of Sn, with 6 S at 2.71 (×2), 2.74, 2.80 and 2.83 (×2) Å. Of the host's atoms, these have drawn together: S–S from 3.66 to 2.07 Å. Of the host's atoms, these have drawn apart: S–Sn from 2.56 to 3.92 Å (×2). The sheet bends by 0.2 Å across the cell."}]}, {"charge": 0, "method": "HSE06", "net_spin_μB": 1, "structure": "One Bi lies on a site of Sn, with 6 S at 2.69 Å.", "largest_moments_μB": ["S 0.13", "S 0.13", "S 0.13", "S 0.13", "S 0.13", "S 0.13", "Bi 0.10"], "Bader_charges_e": ["Bi +1.46"], "one_electron_levels_in_the_gap_eV": {"HSE06": ["0.59: up, filled, 80% on S, 14% on Bi, 6% on Sn", "1.31: down, empty, 79% on S, 14% on Bi, 7% on Sn"], "r²SCAN+rVV10 with spin–orbit coupling": ["0.53: filled", "0.86: empty"]}, "nearest_atoms": ["Bi 0.00 0.00 0.00", "S 0.00 -2.24 -1.49", "S 1.94 1.12 -1.50", "S -1.94 1.12 -1.49", "S 1.94 -1.12 1.49", "S 0.00 2.24 1.50", "S -1.94 -1.12 1.50", "Sn -1.85 3.20 0.01", "Sn 1.85 -3.20 0.00", "Sn 3.69 0.00 0.00", "Sn 1.85 3.20 0.00", "Sn -1.85 -3.20 0.01", "Sn -3.69 0.00 0.01"]}, {"charge": -1, "method": "HSE06", "net_spin_μB": 0, "structure": "One Bi lies on a site of Sn, with 6 S at 2.77 (×5) and 2.78 Å.", "Bader_charges_e": ["Bi +1.41"], "one_electron_levels_in_the_gap_eV": {"HSE06": ["0.77: filled, 81% on S, 12% on Bi, 7% on Sn"], "r²SCAN+rVV10 with spin–orbit coupling": ["0.14 (×4): filled", "0.74 (×2): filled"]}, "charge_correction_eV": 0.6, "nearest_atoms": ["Bi 0.00 0.00 -0.01", "S 0.00 -2.32 -1.51", "S 2.00 -1.16 1.51", "S -2.01 -1.16 1.51", "S 0.00 2.33 1.50", "S 2.01 1.16 -1.52", "S -2.02 1.16 -1.52", "Sn -1.84 3.18 -0.01", "Sn 1.84 -3.18 0.01", "Sn -3.68 0.00 0.00", "Sn 3.67 0.00 0.00", "Sn 1.83 3.19 -0.01", "Sn -1.84 -3.18 0.00"]}], "lowest_neutral_shapes_of_the_search": [{"method": "r²SCAN+rVV10, roughly, in the small cell", "above_the_lowest_eV": 0.0, "net_spin_μB": 1, "structure": "One Bi lies on a site of Sn, with 6 S at 2.70 Å."}, {"method": "r²SCAN+rVV10, roughly, in the small cell", "above_the_lowest_eV": 1.75, "net_spin_μB": 1, "structure": "One Bi lies 0.37 Å along the normal and 0.07 Å sideways from a site of Sn, with 6 S at 2.66, 2.73, 2.76, 2.79, 2.81 and 2.88 Å. Of the host's atoms, these have drawn together: S–S from 3.66 to 2.10 Å. Of the host's atoms, these have drawn apart: S–Sn from 2.57 to 3.44 Å and S–Sn from 2.57 to 3.84 Å."}], "run_times": ["r²SCAN+rVV10 single point in our DFT code (36 atoms): 12 s on 4 vCPUs (AMD EPYC).", "r²SCAN+rVV10 rough relaxations of the search, up to eight in turn, in our DFT code, 12 runs (36 atoms): 59 to 2,099 s each on 4 vCPUs (AMD EPYC, Intel Xeon).", "relaxations with a learned potential, and not DFT (36 atoms): 7 s on one shared H100.", "relaxations with the learned potential PET-MAD, and not DFT (36 atoms): 98 s on 16 vCPUs (AMD EPYC).", "r²SCAN+rVV10 single point in our DFT code, 6 runs (108 atoms): 27 to 191 s each on 16 vCPUs (AMD EPYC, Intel Xeon).", "r²SCAN+rVV10 relaxation in our DFT code, 7 runs (108 atoms): 79 to 262 s each on 16 vCPUs (AMD EPYC, Intel Xeon).", "HSE06 single point in our DFT code (108 atoms): 14 s on one H100.", "HSE06 relaxation in our DFT code, 4 runs (108 atoms): 258 to 640 s each on 16 vCPUs (AMD EPYC, Intel Xeon).", "HSE06 relaxation in our DFT code, 5 runs (108 atoms): 12 to 16 s each on one H200.", "HSE06 search for a lower electronic state in our DFT code, 2 runs (108 atoms): 407 to 523 s each on 32 vCPUs (Intel Xeon).", "r²SCAN+rVV10 search for a lower electronic state in our DFT code, 4 runs (108 atoms): 114 to 210 s each on 16 vCPUs (AMD EPYC).", "screened hybrid single point in our DFT code (108 atoms): 26 s on one H200.", "screened hybrid single point with a search for a lower electronic state in our DFT code (108 atoms): 1,316 s on 32 vCPUs (AMD EPYC).", "rev-vdW-DF2 single point in our DFT code (108 atoms): 23 s on 16 vCPUs (AMD EPYC).", "rev-vdW-DF2 relaxation with a search for a lower electronic state in our DFT code, 4 runs (108 atoms): 62 to 154 s each on 16 vCPUs (AMD EPYC).", "r²SCAN+rVV10 spin–orbit single point in our DFT code (108 atoms): 13 s on one H200.", "r²SCAN+rVV10 spin–orbit single point with a search for a lower electronic state in our DFT code (108 atoms): 337 s on 32 vCPUs (AMD EPYC).", "r²SCAN+rVV10 single point in our DFT code (192 atoms): 11 s on one H200.", "r²SCAN+rVV10 relaxation in our DFT code (192 atoms): 275 s on 32 vCPUs (Intel Xeon).", "HSE06 search for a lower electronic state in our DFT code, 3 runs (108 atoms): 25 to 31 s each on one H200.", "screened hybrid single point with a search for a lower electronic state in our DFT code, 3 runs (108 atoms): 34 to 70 s each on one H200.", "r²SCAN+rVV10 spin–orbit single point with a search for a lower electronic state in our DFT code, 3 runs (108 atoms): 10 to 20 s each on one H200.", "r²SCAN+rVV10 relaxation in our DFT code, 2 runs (192 atoms): 15 to 17 s each on one H200.", "r²SCAN+rVV10 relaxation in our DFT code (192 atoms): 22 s on one H100."]}